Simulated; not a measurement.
{"formula": "Ba2LaPuO6", "space_group": "P2_1/c", "property": "magnetic ground state among collinear orders", "method": {"name": "r²SCAN", "program": "dft", "known_error": "On compounds of Ce, Yb and the actinides in our tests, it told rightly whether a magnet has a net moment or is an antiferromagnet in 29 of 41, and gave moments to 30 of 43 that have no magnetic order."}, "notes": ["The moments are spins alone, and a site's is that within a sphere whose radius is about 0.4 of its atom's shortest bond.", "A label such as O1 counts that element's sites, in the structure's order.", "The values with spin–orbit coupling rest on a further run, with no atom moved and the spins started along c. All the others leave it out. A small change in an actinide's spin doesn't show that the coupling matters little.", "A partly filled 5f shell has several states in r²SCAN, and a calculation can end in one that is up to 0.1 eV per atom above the lowest, with another gap and another ranking of the magnetic orders.", "The moments on plutonium are the spins alone, without the orbital moment, which opposes the spin and is usually as large or larger. The real moments on plutonium, and their order, may be quite different, or they may vanish.", "r²SCAN puts the filled 5f levels of plutonium too high and the empty ones too low, so the real gap may be much wider than r²SCAN's, as it was by 1.5 to 2 eV in our tests of three dioxides."], "caution": "Some of these results are doubtful; see the notes after them.", "values": {"magnetic_order": "antiferromagnetic", "kind_of_order_is_decided_in_this_method": true, "net_moment_μB_per_formula_unit": 0.0, "site_moments_μB": {"Pu": [2.76, -2.76], "O1": [0.03, -0.03], "O3": [0.03, -0.03]}, "with_spin_orbit": {"sizes_of_spin_moments_μB": {"Pu": 2.57}}, "without_it_on_the_same_k_points": {"sizes_of_spin_moments_μB": {"Pu": 2.76}}, "list_of_orders": [{"order": "the ground state's order (spins opposed in none of the Pu–Pu pairs at 6.25 Å and 3/4 at 6.27 Å)", "energy_meV_per_magnetic_atom": -1.7}, {"order": "spins opposed in all of the Pu–Pu pairs at 6.25 Å and 1/4 at 6.27 Å", "energy_meV_per_magnetic_atom": -1.4}, {"order": "spins opposed in half of the Pu–Pu pairs at 6.25 Å and half at 6.27 Å", "energy_meV_per_magnetic_atom": -1.2}, {"order": "spins opposed in half of the Pu–Pu pairs at 6.25 Å and 1/4 at 6.27 Å", "energy_meV_per_magnetic_atom": -0.5}, {"order": "parallel spins", "energy_meV_per_magnetic_atom": 0}]}, "structure": {"cell": {"a": 6.272, "b": 6.274, "c": 10.813, "beta": 125.15}, "sites": [["Ba", "4e", 0.2584, 0.0261, 0.7503], ["La", "2a", 0, 0, 0], ["Pu", "2d", 0.5, 0, 0.5], ["O", "4e", 0.1816, 0.0215, 0.2652], ["O", "4e", 0.2778, 0.7054, 0.0437], ["O", "4e", 0.344, 0.2313, 0.0472]], "relaxed_in": "r²SCAN", "starting_structure": "a calculated one from the Alexandria database"}, "ground_state": {"method": "r²SCAN", "program": "dft", "energy_above_hull_meV_per_atom": 0}, "notes_on_the_results": {"notes": ["By their coarse meshes of k-points, the list's energies can be several meV off.", "Spins are parallel out to 6.25 Å, and opposed in 3/4 of the Pu–Pu pairs at 6.27 Å and in all at 8.84 Å. The spins form alternating (100) layers, 5.1 Å apart. With its spins parallel, the net moment is 3.00 μB per formula unit, which counts the spin outside the spheres too.", "This is the lowest state found from nine collinear starts. The list's distances and energies, per Pu, are from rougher runs with fewer k-points, on the structure relaxed from parallel spins. With the full k-points, and relaxed only where that promised a gain, this state lies 1.6 meV per Pu below parallel spins. Relaxing this order promised next to no gain, so its structure is the one to which the parallel start relaxed. The list leaves out further states, from −0.1 up."]}}